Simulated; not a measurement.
{"formula": "Fr3Lu(PO4)2", "space_group": "P-3m1", "property": "point defect", "of": {"defect": "Lu vacancy"}, "method": {"name": "r²SCAN supercell at one k-point, searched from several starting structures in PBEsol, corrected for its size, and set against HSE06's band edges", "program": "VASP 6.6.1, with our DFT code for the band edges and the permittivity, and pydefect 0.10.1 for the correction", "known_error": "This sort of defect wasn't checked systematically, but donors' levels deeper than 0.1 eV were 0.4 eV from measured ones on average, and anion vacancies' 0.6 eV; formation energies were 0.5 eV off for Schottky and Frenkel pairs, nearly all in halides, and a like calculation of neutral oxygen vacancies was 0.8 eV off."}, "notes": ["Charges from +1 to −3 were calculated, in a supercell of 56 atoms whose images lie 10.5 Å apart. There, at one mean-value k-point, away from Γ, VASP relaxed 22 defect structures with PBEsol, and then, with r²SCAN, the best at each charge that the defect held. A relaxation stops, often at its first step in the second functional, once it is predicted to gain under 4 meV more in the first or 8 meV in the second, and that gain is counted. One that runs out of steps may have up to 50 meV left. The size correction (after Kumagai and Oba) uses a static permittivity of 9.5 to 11.4 by axis.", "Each charge's spin was chosen at a k-point that splits degenerate levels, and in PBEsol unless another came close there, so a higher one may be the true one.", "The remaining notes are on the crystal's structure and ground state.", "Nearly all the compounds of Fr from which the hull is built are copies of like elements' compounds, so a missing competing phase is likelier than usual.", "The gap in r²SCAN is typically 20 to 30% too narrow, by our tests."], "caution": "Some of these results are doubtful; see the notes after them.", "structure": {"cell": {"a": 5.768, "c": 8.76}, "sites": [["Fr", "1a", 0, 0, 0], ["Fr", "2d", "1/3", "2/3", 0.2264], ["Lu", "1b", 0, 0, 0.5], ["P", "2d", "1/3", "2/3", 0.6967], ["O", "2d", "1/3", "2/3", 0.8714], ["O", "6i", 0.1865, 0.8135, 0.6382]], "relaxed_in": "r²SCAN", "starting_structure": "a guess, made by putting other elements into a known structure and scaling its cell"}, "values": {"stable_charges": null, "transition_levels": null, "formation_energy_with_fermi_level_at_valence_band_top_eV": null, "formation_energy_with_fermi_level_in_mid_gap_eV": null}, "ground_state": {"method": "r²SCAN", "program": "our DFT code", "energy_above_hull_meV_per_atom": 0, "magnetic_order": "none"}, "notes_on_the_results": {"notes": ["The band edges are HSE06's, by our DFT code, 6.1 eV apart. Aligned by the mean electrostatic potential, HSE06's valence-band top lies 0.81 eV below r²SCAN's, and its conduction-band bottom 0.09 eV above r²SCAN's, whose gap is 5.17 eV with the supercell's settings. These values leave out spin–orbit coupling, which hardly changes the ground state's gap. Unless it is said below, a deep level stays put while those edges move, so its depth changes by that edge's shift.", "The defect's levels aren't settled, since at a charge of +1, −1 and −3 the whole cell rearranged. Started from the same rearrangement, the perfect supercell gains nothing that matters in PBEsol, so the rearrangement is the defect's own, and reaches too far for this cell.", "The study goes on without counting those runs of the defect, so none of the numbers below is settled. That leaves no calculated state at a charge of −3, though one there may be stable. It may lie far lower, so any formation energy below may be far too high, and any charge beyond those that were calculated is a guess. As the Fermi level rises through the gap, the defect's charge goes from 0 to −1, then −2. (0/−1) lies 0.39 eV above the valence-band top and 5.69 eV below the conduction-band bottom. (−1/−2) lies 0.79 eV above the valence-band top and 5.29 eV below the conduction-band bottom. At a charge of 0, −1 and −2 the hole has a wide orbital made of the band's own states, so that hole's energy is counted from the valence-band top, and moves with it from r²SCAN to HSE06.", "At a charge of −2, with one unpaired electron, its 6 nearest O (at first 2.22 Å away) move about 0.3 Å outwards. At a charge of −1, with two unpaired electrons, its 6 nearest O (at first 2.22 Å away) move by 0.1 to 0.4 Å outwards. At a charge of 0, with three unpaired electrons, its 6 nearest O (at first 2.22 Å away) move by 0.1 to 0.3 Å outwards.", "Formation energy, not settled: 4.00 eV with the Fermi level in mid-gap (8.90 eV at the valence-band top and −2.08 eV at the conduction-band bottom), under the conditions of growth that favour the defect most, with a chemical potential, counted from the element at 0 K, of −8.88 eV for Lu, in equilibrium with O₂ gas at 1000 K and 1 bar, solid FrLuP₂O₇ (structure by analogy) and solid Fr₄P₂O₇ (structure by analogy). Under the conditions that favour it least, it costs 5.09 eV more. Where the energy is below zero, the defect would form until it had moved the Fermi level.", "At a charge of −1 the defect can capture an electron from the conduction-band bottom, which frees 5.29 eV. Its luminescence isn't settled, since its levels aren't, so these numbers are only for information. The atoms then move, by 1.8 amu^½ Å in mass-weighted distance, and give 0.43 eV to phonons, so the emission peaks at 4.86 eV. Of that relaxation, 0.36 eV is the correction for the cell's size, mostly for the ions' polarisation beyond it. The motion and its forces are only those within the cell. They relax too little within the cell for the phonons' energy to be told from noise, but by a classical estimate the band is 0.35 eV wide at half its height at 300 K. As it came, that energy is 81 meV, for a Huang–Rhys factor of 5.3, which is only for information. The two states' parabolas cross 13.7 eV up, which is the classical barrier to capture without light. Any error in HSE06's gap passes into these energies.", "At a charge of +1, −1 and −3 at least one starting structure didn't settle, or rearranged the whole cell, and is left out. At a charge of −1 or above, the vacancy's holes can bond the anions around it in many ways. So further starting structures brought those anions together, or moved one towards the empty site. The most promising new structures, if any, were also relaxed in r²SCAN, and count where it finds them clearly lower. A still lower one isn't ruled out.", "These further numbers aren't settled. States at a charge of +1, −1 and −3 aren't counted, since the whole cell rearranged. If they are counted, then by r²SCAN's own states, at +1, 0, −1, −2 and −3, (+1/−1) lies 0.52 eV above the valence-band top, and (−1/−3) lies 1.92 eV above the valence-band top. The formation energy in mid-gap is then 2.22 eV, under the conditions of growth that favour the defect most."]}, "run_times": {"this_property": ["Our DFT code, r²SCAN single point (14 atoms, 48 k-points): 12 s on 4 vCPUs (Intel Xeon).", "Our DFT code, HSE06 single point with band energies (14 atoms, 36 k-points, bands at 2 k-points): 2.6 min on 16 vCPUs (Intel Xeon).", "Our DFT code, r²SCAN single point with band energies (14 atoms, 100 k-points, bands at 4 k-points): 16 s on 4 vCPUs (Intel Xeon).", "Our DFT code, r²SCAN DFPT Γ-point phonons, permittivity and Born charges with their ground state (14 atoms, 48 k-points, 4×4×4 k-mesh for the field's response in a reduced basis): 3.2 min on 16 vCPUs (AMD EPYC).", "pydefect, finite-size charge corrections, 26 runs: 1 to 5 s each on 4 vCPUs, summing to 60 s.", "Its runs, timed or not, include those on the perfect crystal, and any on an element, but not those behind its hull of competing phases."]}}